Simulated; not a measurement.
{"material": "amorphous Ga₀.₈Sn₀.₂O₁.₆ on GaN", "family": "amorphous insulators on GaN and silicon carbide", "design": {"channel": "GaN", "host": "Ga", "guest": "Sn", "share": 0.2, "nitrogen": 0}, "what": "one periodic stack of amorphous Ga₀.₈Sn₀.₂O₁.₆ and GaN(0001), with two interfaces", "formula": "Ga160Sn10H18N120O89", "method": "Quenched from the melt with the learned potential PET-MAD, and partly relaxed in r²SCAN with the channel's inner planes held. The barriers use this stack's line-up, HSE06 edges for the channel, and dielectric-dependent PBE0 edges for the vibrating glass. The channel is two mirrored halves, whose backs are capped with hydrogen and face each other across a gap.", "check_against_measurements": {"summary": "Barriers for holes were compared with 18 photoemission values from three groups, mostly of simple oxides on GaN. A change of insulator within one group's values was 0.63 eV off, against 1.03 eV for predicting no change, but among the metal oxides alone it was hardly better than predicting no change. Barriers for electrons failed the same check (1.6 eV off, no better than no change), and oxynitrides, the interface's own dipole and the other properties are unchecked.", "properties": {"barrier for holes": {"bar": "missed, with an error in a change of 0.63 eV, where 0.5 was allowed and predicting no change gives 1.03", "least_change_taken_as_resolved": "0.65 eV"}}, "failed": {"barrier for electrons": "an error in a change of 1.63 eV, against a bar of 0.50 and 1.60 for predicting no change"}}, "known_limit": "Against 12 measured cases on GaN and SiC, ten of this method's conduction edges were within about 0.8 eV, as often high as low. MgO's was about 3 eV too low, and that of an oxide of Al and Ti 1.5 eV too high. So a change in the barrier for electrons between insulators was no better than predicting none.", "caveats": ["By our own rule, a cell is partly crystallised if its cations' strongest Bragg peak is over half a perfect crystal's. Glassy ones have 0.15 to 0.4 of it, and some lie between.", "The hybrid's gaps of these glasses can miss those of real films by about 2 eV either way. Silica's is 9.9 eV against a measured 8.9 (Afanas'ev and Stesmans, 2000), and MgO's barriers on GaN are 2.3 eV for holes and 0.1 for electrons, against a measured 1.2 and 2.8 (Supardan and colleagues, 2019)."], "against_photoemission": "This very pair wasn't compared. In the check's Ga₂O₃ on GaN, the insulator's conduction edge over the channel's valence edge is 0.38 eV below one group's measured value, and the barrier for holes is within 0.1 eV of one group's measured value. This design may miss by another amount.", "quench_ps": 13.8, "partly_crystallised": false, "strongest_bragg_peak_of_the_cations": 0.195, "barriers_ev": {"electrons": -0.408, "holes": 1.406}, "r2scan_gap_at_one_k_point_ev": 1.89, "largest_force_left_ev_angstrom": 0.093, "structure_from_learned_potential": {"lattice_angstrom": [[9.567, 5.524, 0.0], [-9.567, 5.524, 0.0], [0.0, 0.0, 47.949]], "sites_fractional": [["Ga", 0.0008, 0.503, 0.5835], ["Ga", 0.1634, 0.8374, 0.584], ["Ga", 0.0024, 0.0034, 0.5855], ["Ga", 0.1704, 0.3395, 0.5837], ["Ga", 0.3329, 0.6712, 0.5858], ["Ga", 0.3314, 0.1672, 0.5842], ["Ga", 0.499, 0.5029, 0.5843], ["Ga", 0.6615, 0.8349, 0.5872], ["Ga", 0.4974, 0.0027, 0.5841], ["Ga", 0.6658, 0.3324, 0.5871], ["Ga", 0.8276, 0.6686, 0.5872], ["Ga", 0.8382, 0.174, 0.5869], ["N", 0.1657, 0.671, 0.5712], ["N", 0.3306, 0.0015, 0.5708], ["N", 0.1669, 0.1692, 0.5706], ["N", 0.3352, 0.5069, 0.5711], ["N", 0.4999, 0.8368, 0.5718], ["N", 0.5014, 0.3349, 0.5723], ["N", 0.6646, 0.6715, 0.5722], ["N", 0.8316, 0.0016, 0.574], ["N", 0.6694, 0.169, 0.5722], ["N", 0.8299, 0.5019, 0.573], ["N", 0.9938, 0.8333, 0.572], ["N", 0.002, 0.3374, 0.5709], ["Ga", 0.167, 0.6673, 0.5309], ["Ga", 0.333, 0.0001, 0.5306], ["Ga", 0.1666, 0.1667, 0.5307], ["Ga", 0.3336, 0.5012, 0.5309], ["Ga", 0.5003, 0.8334, 0.5313], ["Ga", 0.5007, 0.3335, 0.5314], ["Ga", 0.6668, 0.6679, 0.5315], ["Ga", 0.8327, 0.0001, 0.5322], ["Ga", 0.6677, 0.1674, 0.5316], ["Ga", 0.8322, 0.5003, 0.5318], ["Ga", 0.9986, 0.833, 0.5314], ["Ga", 0.0001, 0.3334, 0.5308], ["N", 0.0, 0.5, 0.5176], ["N", 0.1667, 0.8333, 0.5176], ["N", 0.0, 0.0, 0.5176], ["N", 0.1667, 0.3333, 0.5176], ["N", 0.3333, 0.6667, 0.5176], ["N", 0.3333, 0.1667, 0.5176], ["N", 0.5, 0.5, 0.5176], ["N", 0.6667, 0.8333, 0.5176], ["N", 0.5, 0.0, 0.5176], ["N", 0.6667, 0.3333, 0.5176], ["N", 0.8333, 0.6667, 0.5176], ["N", 0.8333, 0.1667, 0.5176], ["Ga", 0.0, 0.5, 0.4768], ["Ga", 0.1667, 0.8333, 0.4768], ["Ga", 0.0, 0.0, 0.4768], ["Ga", 0.1667, 0.3333, 0.4768], ["Ga", 0.3333, 0.6667, 0.4768], ["Ga", 0.3333, 0.1667, 0.4768], ["Ga", 0.5, 0.5, 0.4768], ["Ga", 0.6667, 0.8333, 0.4768], ["Ga", 0.5, 0.0, 0.4768], ["Ga", 0.6667, 0.3333, 0.4768], ["Ga", 0.8333, 0.6667, 0.4768], ["Ga", 0.8333, 0.1667, 0.4768], ["N", 0.1667, 0.6667, 0.4635], ["N", 0.3333, 1.0, 0.4635], ["N", 0.1667, 0.1667, 0.4635], ["N", 0.3333, 0.5, 0.4635], ["N", 0.5, 0.8333, 0.4635], ["N", 0.5, 0.3333, 0.4635], ["N", 0.6667, 0.6667, 0.4635], ["N", 0.8333, 1.0, 0.4635], ["N", 0.6667, 0.1667, 0.4635], ["N", 0.8333, 0.5, 0.4635], ["N", 0.0, 0.8333, 0.4635], ["N", 1.0, 0.3333, 0.4635], ["Ga", 0.1667, 0.6667, 0.4227], ["Ga", 0.3333, 1.0, 0.4227], ["Ga", 0.1667, 0.1667, 0.4227], ["Ga", 0.3333, 0.5, 0.4227], ["Ga", 0.5, 0.8333, 0.4227], ["Ga", 0.5, 0.3333, 0.4227], ["Ga", 0.6667, 0.6667, 0.4227], ["Ga", 0.8333, 1.0, 0.4227], ["Ga", 0.6667, 0.1667, 0.4227], ["Ga", 0.8333, 0.5, 0.4227], ["Ga", 0.0, 0.8333, 0.4227], ["Ga", 1.0, 0.3333, 0.4227], ["N", 0.0, 0.5, 0.4093], ["N", 0.1667, 0.8333, 0.4093], ["N", 0.0, 0.0, 0.4093], ["N", 0.1667, 0.3333, 0.4093], ["N", 0.3333, 0.6667, 0.4093], ["N", 0.3333, 0.1667, 0.4093], ["N", 0.5, 0.5, 0.4093], ["N", 0.6667, 0.8333, 0.4093], ["N", 0.5, 0.0, 0.4093], ["N", 0.6667, 0.3333, 0.4093], ["N", 0.8333, 0.6667, 0.4093], ["N", 0.8333, 0.1667, 0.4093], ["Ga", 0.0, 0.5, 0.3685], ["Ga", 0.1667, 0.8333, 0.3685], ["Ga", 0.0, 0.0, 0.3685], ["Ga", 0.1667, 0.3333, 0.3685], ["Ga", 0.3333, 0.6667, 0.3685], ["Ga", 0.3333, 0.1667, 0.3685], ["Ga", 0.5, 0.5, 0.3685], ["Ga", 0.6667, 0.8333, 0.3685], ["Ga", 0.5, 0.0, 0.3685], ["Ga", 0.6667, 0.3333, 0.3685], ["Ga", 0.8333, 0.6667, 0.3685], ["Ga", 0.8333, 0.1667, 0.3685], ["N", 0.1667, 0.6667, 0.3551], ["N", 0.3333, 1.0, 0.3551], ["N", 0.1667, 0.1667, 0.3551], ["N", 0.3333, 0.5, 0.3551], ["N", 0.5, 0.8333, 0.3551], ["N", 0.5, 0.3333, 0.3551], ["N", 0.6667, 0.6667, 0.3551], ["N", 0.8333, 1.0, 0.3551], ["N", 0.6667, 0.1667, 0.3551], ["N", 0.8333, 0.5, 0.3551], ["N", 0.0, 0.8333, 0.3551], ["N", 1.0, 0.3333, 0.3551], ["H", 0.3333, 1.0, 0.3339], ["H", 0.1667, 0.1667, 0.3339], ["H", 0.3333, 0.5, 0.3339], ["H", 0.5, 0.8333, 0.3339], ["H", 0.6667, 0.6667, 0.3339], ["H", 0.6667, 0.1667, 0.3339], ["H", 0.8333, 0.5, 0.3339], ["H", 0.0, 0.8333, 0.3339], ["H", 1.0, 0.3333, 0.3339], ["Ga", 0.0036, 0.5028, 0.0011], ["Ga", 0.1678, 0.8317, 0.0003], ["Ga", 0.9986, 0.9979, 0.9981], ["Ga", 0.1645, 0.3309, 0.0003], ["Ga", 0.3306, 0.6671, 0.9953], ["Ga", 0.3334, 0.1615, 0.0029], ["Ga", 0.4984, 0.4974, 0.9987], ["Ga", 0.6646, 0.8248, 0.9973], ["Ga", 0.5022, 0.997, 0.0022], ["Ga", 0.6715, 0.3342, 0.0019], ["Ga", 0.8351, 0.6642, 0.0001], ["Ga", 0.8287, 0.1617, 0.0008], ["N", 0.1699, 0.6674, 0.014], ["N", 0.3344, 0.9968, 0.0147], ["N", 0.166, 0.1648, 0.0136], ["N", 0.3327, 0.4996, 0.0114], ["N", 0.4995, 0.8273, 0.0122], ["N", 0.5014, 0.3332, 0.0131], ["N", 0.6655, 0.6598, 0.0129], ["N", 0.8292, 0.994, 0.0127], ["N", 0.6672, 0.1656, 0.0148], ["N", 0.8363, 0.5008, 0.0146], ["N", 0.0002, 0.8332, 0.0126], ["N", 0.9983, 0.3306, 0.0128], ["Ga", 0.1683, 0.6672, 0.0539], ["Ga", 0.3333, 0.999, 0.0548], ["Ga", 0.1656, 0.166, 0.0541], ["Ga", 0.3336, 0.5011, 0.053], ["Ga", 0.4997, 0.8311, 0.0531], ["Ga", 0.5006, 0.3343, 0.0541], ["Ga", 0.6665, 0.666, 0.0536], ["Ga", 0.8324, 0.9982, 0.0533], ["Ga", 0.667, 0.1664, 0.0548], ["Ga", 0.8343, 0.5008, 0.0546], ["Ga", 0.0003, 0.8337, 0.0535], ["Ga", 0.9997, 0.333, 0.0539], ["N", 0.0, 0.5, 0.0675], ["N", 0.1667, 0.8333, 0.0675], ["N", 0.0, 0.0, 0.0675], ["N", 0.1667, 0.3333, 0.0675], ["N", 0.3333, 0.6667, 0.0675], ["N", 0.3333, 0.1667, 0.0675], ["N", 0.5, 0.5, 0.0675], ["N", 0.6667, 0.8333, 0.0675], ["N", 0.5, 0.0, 0.0675], ["N", 0.6667, 0.3333, 0.0675], ["N", 0.8333, 0.6667, 0.0675], ["N", 0.8333, 0.1667, 0.0675], ["Ga", 0.0, 0.5, 0.1083], ["Ga", 0.1667, 0.8333, 0.1083], ["Ga", 0.0, 0.0, 0.1083], ["Ga", 0.1667, 0.3333, 0.1083], ["Ga", 0.3333, 0.6667, 0.1083], ["Ga", 0.3333, 0.1667, 0.1083], ["Ga", 0.5, 0.5, 0.1083], ["Ga", 0.6667, 0.8333, 0.1083], ["Ga", 0.5, 0.0, 0.1083], ["Ga", 0.6667, 0.3333, 0.1083], ["Ga", 0.8333, 0.6667, 0.1083], ["Ga", 0.8333, 0.1667, 0.1083], ["N", 0.1667, 0.6667, 0.1217], ["N", 0.3333, 1.0, 0.1217], ["N", 0.1667, 0.1667, 0.1217], ["N", 0.3333, 0.5, 0.1217], ["N", 0.5, 0.8333, 0.1217], ["N", 0.5, 0.3333, 0.1217], ["N", 0.6667, 0.6667, 0.1217], ["N", 0.8333, 1.0, 0.1217], ["N", 0.6667, 0.1667, 0.1217], ["N", 0.8333, 0.5, 0.1217], ["N", 0.0, 0.8333, 0.1217], ["N", 1.0, 0.3333, 0.1217], ["Ga", 0.1667, 0.6667, 0.1625], ["Ga", 0.3333, 1.0, 0.1625], ["Ga", 0.1667, 0.1667, 0.1625], ["Ga", 0.3333, 0.5, 0.1625], ["Ga", 0.5, 0.8333, 0.1625], ["Ga", 0.5, 0.3333, 0.1625], ["Ga", 0.6667, 0.6667, 0.1625], ["Ga", 0.8333, 1.0, 0.1625], ["Ga", 0.6667, 0.1667, 0.1625], ["Ga", 0.8333, 0.5, 0.1625], ["Ga", 0.0, 0.8333, 0.1625], ["Ga", 1.0, 0.3333, 0.1625], ["N", 0.0, 0.5, 0.1758], ["N", 0.1667, 0.8333, 0.1758], ["N", 0.0, 0.0, 0.1758], ["N", 0.1667, 0.3333, 0.1758], ["N", 0.3333, 0.6667, 0.1758], ["N", 0.3333, 0.1667, 0.1758], ["N", 0.5, 0.5, 0.1758], ["N", 0.6667, 0.8333, 0.1758], ["N", 0.5, 0.0, 0.1758], ["N", 0.6667, 0.3333, 0.1758], ["N", 0.8333, 0.6667, 0.1758], ["N", 0.8333, 0.1667, 0.1758], ["Ga", 0.0, 0.5, 0.2167], ["Ga", 0.1667, 0.8333, 0.2167], ["Ga", 0.0, 0.0, 0.2167], ["Ga", 0.1667, 0.3333, 0.2167], ["Ga", 0.3333, 0.6667, 0.2167], ["Ga", 0.3333, 0.1667, 0.2167], ["Ga", 0.5, 0.5, 0.2167], ["Ga", 0.6667, 0.8333, 0.2167], ["Ga", 0.5, 0.0, 0.2167], ["Ga", 0.6667, 0.3333, 0.2167], ["Ga", 0.8333, 0.6667, 0.2167], ["Ga", 0.8333, 0.1667, 0.2167], ["N", 0.1667, 0.6667, 0.23], ["N", 0.3333, 1.0, 0.23], ["N", 0.1667, 0.1667, 0.23], ["N", 0.3333, 0.5, 0.23], ["N", 0.5, 0.8333, 0.23], ["N", 0.5, 0.3333, 0.23], ["N", 0.6667, 0.6667, 0.23], ["N", 0.8333, 1.0, 0.23], ["N", 0.6667, 0.1667, 0.23], ["N", 0.8333, 0.5, 0.23], ["N", 0.0, 0.8333, 0.23], ["N", 1.0, 0.3333, 0.23], ["H", 0.3333, 1.0, 0.2513], ["H", 0.1667, 0.1667, 0.2513], ["H", 0.3333, 0.5, 0.2513], ["H", 0.5, 0.8333, 0.2513], ["H", 0.6667, 0.6667, 0.2513], ["H", 0.6667, 0.1667, 0.2513], ["H", 0.8333, 0.5, 0.2513], ["H", 0.0, 0.8333, 0.2513], ["H", 1.0, 0.3333, 0.2513], ["O", 0.8038, 0.4528, 0.8692], ["Sn", 0.6378, 0.3282, 0.7365], ["O", 0.4861, 0.3155, 0.665], ["O", 0.2979, 0.0408, 0.8719], ["O", 0.4831, 0.4725, 0.9574], ["O", 0.8825, 0.5442, 0.6689], ["O", 0.1061, 0.1247, 0.768], ["Ga", 0.7808, 0.1488, 0.6881], ["O", 0.2016, 0.0007, 0.8232], ["O", 0.355, 0.636, 0.7271], ["Sn", 0.6761, 0.6493, 0.9376], ["Ga", 0.8866, 0.2563, 0.8874], ["Ga", 0.1147, 0.3503, 0.8413], ["O", 0.5544, 0.8965, 0.7592], ["O", 0.457, 0.2641, 0.8205], ["O", 0.3361, 0.1643, 0.623], ["Ga", 0.2615, 0.5672, 0.7937], ["O", 0.3081, 0.6609, 0.958], ["O", 0.9818, 0.184, 0.9088], ["O", 0.2201, 0.6911, 0.7734], ["Sn", 0.2564, 0.1531, 0.7378], ["Ga", 0.3494, 0.3323, 0.6409], ["Ga", 0.1691, 0.9982, 0.6453], ["Ga", 0.8841, 0.7031, 0.6584], ["O", 0.6741, 0.3087, 0.6258], ["O", 0.3167, 0.8922, 0.7244], ["O", 0.5117, 0.1558, 0.9213], ["Ga", 0.0189, 0.5199, 0.6896], ["O", 0.199, 0.2508, 0.8584], ["Ga", 0.355, 0.0072, 0.9457], ["O", 0.7481, 0.7436, 0.6742], ["O", 0.0321, 0.2765, 0.7303], ["O", 0.0941, 0.0672, 0.7119], ["O", 0.6229, 0.8172, 0.627], ["O", 0.8841, 0.2138, 0.6244], ["O", 0.4585, 0.986, 0.8154], ["Ga", 0.1576, 0.8831, 0.8532], ["Ga", 0.7314, 0.6467, 0.7434], ["Ga", 0.1131, 0.2421, 0.6974], ["O", 0.5141, 0.022, 0.9642], ["Ga", 0.4377, 0.1214, 0.797], ["Ga", 0.7049, 0.0567, 0.7432], ["Ga", 0.7843, 0.284, 0.7899], ["O", 0.0201, 0.5369, 0.9635], ["O", 0.7606, 0.9986, 0.7122], ["O", 0.9618, 0.425, 0.784], ["Sn", 0.8608, 0.4965, 0.9391], ["Ga", 0.3088, 0.8692, 0.6876], ["O", 0.6424, 0.7765, 0.9606], ["Ga", 0.3574, 0.6182, 0.6874], ["Ga", 0.3517, 0.2146, 0.8539], ["O", 0.1907, 0.7343, 0.8481], ["Ga", 0.8002, 0.7014, 0.8063], ["O", 0.7144, 0.2582, 0.8248], ["O", 0.8257, 0.6423, 0.9613], ["O", 0.8675, 0.8056, 0.7295], ["O", 0.1943, 0.2177, 0.6643], ["O", 0.292, 0.0508, 0.7699], ["Ga", 0.4307, 0.0015, 0.8893], ["Ga", 0.9711, 0.1487, 0.9466], ["Ga", 0.85, 0.373, 0.6418], ["O", 0.0097, 0.2116, 0.8148], ["O", 0.1613, 0.6955, 0.674], ["O", 0.7108, 0.3377, 0.9645], ["O", 0.4836, 0.0059, 0.622], ["O", 0.3157, 0.879, 0.9165], ["Ga", 0.6087, 0.8248, 0.7898], ["O", 0.4363, 0.8048, 0.6763], ["Ga", 0.664, 0.1726, 0.9455], ["O", 0.2931, 0.3373, 0.7183], ["O", 0.7528, 0.7656, 0.9047], ["O", 0.0065, 0.5171, 0.6223], ["Ga", 0.1631, 0.6837, 0.6357], ["O", 0.9914, 0.0104, 0.9605], ["Ga", 0.5021, 0.1593, 0.6482], ["O", 0.5216, 0.3575, 0.8702], ["O", 0.1724, 0.463, 0.6893], ["Ga", 0.6139, 0.6544, 0.6452], ["Ga", 0.366, 0.7913, 0.8344], ["Ga", 0.3637, 0.7896, 0.7458], ["O", 0.0274, 0.4095, 0.8689], ["O", 0.8187, 0.1552, 0.9613], ["O", 0.7287, 0.6626, 0.843], ["O", 0.2419, 0.1866, 0.9104], ["O", 0.963, 0.9761, 0.8652], ["O", 0.1938, 0.8508, 0.9624], ["Ga", 0.4589, 0.3926, 0.6972], ["Ga", 0.8935, 0.0354, 0.8326], ["O", 0.0217, 0.8782, 0.6704], ["Sn", 0.092, 0.9608, 0.7892], ["O", 0.8068, 0.521, 0.7479], ["O", 0.4629, 0.5441, 0.6744], ["O", 0.7041, 0.9531, 0.8183], ["O", 0.0608, 0.5513, 0.7275], ["Ga", 0.1893, 0.7035, 0.9399], ["O", 0.8972, 0.3331, 0.6762], ["O", 0.7085, 0.2035, 0.7219], ["O", 0.1524, 0.306, 0.9607], ["O", 0.6932, 0.4828, 0.9187], ["O", 0.4447, 0.2172, 0.7204], ["O", 0.9863, 0.7524, 0.7819], ["O", 0.6234, 0.084, 0.6656], ["O", 0.4907, 0.4988, 0.6227], ["O", 0.8194, 0.1178, 0.8604], ["O", 0.2334, 0.5201, 0.8294], ["Ga", 0.0049, 0.5785, 0.8733], ["O", 0.0329, 0.0282, 0.6236], ["O", 0.5953, 0.4861, 0.7247], ["O", 0.823, 0.15, 0.7727], ["O", 0.4343, 0.7224, 0.806], ["O", 0.0354, 0.6039, 0.9129], ["O", 0.9348, 0.1123, 0.6748], ["O", 0.6792, 0.7072, 0.7778], ["O", 0.9926, 0.7473, 0.869], ["Ga", 0.0262, 0.2439, 0.7718], ["Sn", 0.004, 0.5974, 0.764], ["Ga", 0.8385, 0.7728, 0.8724], ["O", 0.7867, 0.6684, 0.6248], ["Ga", 0.0322, 0.1859, 0.6395], ["Ga", 0.0884, 0.1299, 0.8872], ["Sn", 0.3138, 0.2973, 0.9435], ["O", 0.1903, 0.3374, 0.6214], ["O", 0.326, 0.0126, 0.6657], ["Ga", 0.6356, 0.3198, 0.8953], ["Sn", 0.6662, 0.4219, 0.8379], ["O", 0.4815, 0.8909, 0.8641], ["O", 0.1407, 0.8319, 0.6226], ["O", 0.7588, 0.5154, 0.8032], ["Sn", 0.6326, 0.063, 0.8418], ["O", 0.3228, 0.6944, 0.6233], ["O", 0.7921, 0.2978, 0.9151], ["O", 0.5933, 0.1548, 0.8738], ["O", 0.336, 0.153, 0.964], ["Ga", 0.5382, 0.9082, 0.6453], ["O", 0.2031, 0.4214, 0.7695], ["Ga", 0.18, 0.4649, 0.7319], ["O", 0.9117, 0.9037, 0.8094], ["O", 0.6053, 0.2289, 0.7733], ["Sn", 0.8948, 0.9244, 0.6968]]}, "structure_after_r2scan": {"lattice_angstrom": [[9.567, 5.524, 0.0], [-9.567, 5.524, 0.0], [0.0, 0.0, 47.949]], "sites_fractional": [["Ga", 0.0004, 0.5039, 0.5837], ["Ga", 0.1644, 0.8372, 0.584], ["Ga", 0.0039, 0.0034, 0.5854], ["Ga", 0.1714, 0.3397, 0.5833], ["Ga", 0.3329, 0.6701, 0.5857], ["Ga", 0.3323, 0.1678, 0.5841], ["Ga", 0.4999, 0.5036, 0.5844], ["Ga", 0.6619, 0.8352, 0.587], ["Ga", 0.4982, 0.0025, 0.5843], ["Ga", 0.6665, 0.3324, 0.5867], ["Ga", 0.8283, 0.6691, 0.5881], ["Ga", 0.8392, 0.1721, 0.5854], ["N", 0.1658, 0.6706, 0.5713], ["N", 0.3317, 0.0019, 0.571], ["N", 0.1678, 0.1692, 0.5705], ["N", 0.3364, 0.507, 0.5709], ["N", 0.4998, 0.8365, 0.5719], ["N", 0.5022, 0.3354, 0.5724], ["N", 0.6662, 0.6721, 0.5725], ["N", 0.8328, 0.0006, 0.5737], ["N", 0.67, 0.1686, 0.5721], ["N", 0.8301, 0.5029, 0.5731], ["N", 0.9946, 0.8329, 0.5723], ["N", 0.0028, 0.3386, 0.5709], ["Ga", 0.167, 0.6672, 0.5309], ["Ga", 0.3331, 0.0002, 0.5306], ["Ga", 0.1668, 0.1667, 0.5306], ["Ga", 0.3339, 0.5013, 0.5307], ["Ga", 0.5002, 0.8335, 0.5313], ["Ga", 0.5007, 0.3336, 0.5313], ["Ga", 0.6672, 0.668, 0.5316], ["Ga", 0.8329, 0.9997, 0.5319], ["Ga", 0.6674, 0.1672, 0.5313], ["Ga", 0.8322, 0.5007, 0.5318], ["Ga", 0.9985, 0.8328, 0.5314], ["Ga", 0.0004, 0.3339, 0.5306], ["N", 0.0, 0.5, 0.5176], ["N", 0.1667, 0.8333, 0.5176], ["N", 0.0, 0.0, 0.5176], ["N", 0.1667, 0.3333, 0.5176], ["N", 0.3333, 0.6667, 0.5176], ["N", 0.3333, 0.1667, 0.5176], ["N", 0.5, 0.5, 0.5176], ["N", 0.6667, 0.8333, 0.5176], ["N", 0.5, 0.0, 0.5176], ["N", 0.6667, 0.3333, 0.5176], ["N", 0.8333, 0.6667, 0.5176], ["N", 0.8333, 0.1667, 0.5176], ["Ga", 0.0, 0.5, 0.4768], ["Ga", 0.1667, 0.8333, 0.4768], ["Ga", 0.0, 0.0, 0.4768], ["Ga", 0.1667, 0.3333, 0.4768], ["Ga", 0.3333, 0.6667, 0.4768], ["Ga", 0.3333, 0.1667, 0.4768], ["Ga", 0.5, 0.5, 0.4768], ["Ga", 0.6667, 0.8333, 0.4768], ["Ga", 0.5, 0.0, 0.4768], ["Ga", 0.6667, 0.3333, 0.4768], ["Ga", 0.8333, 0.6667, 0.4768], ["Ga", 0.8333, 0.1667, 0.4768], ["N", 0.1667, 0.6667, 0.4635], ["N", 0.3333, 1.0, 0.4635], ["N", 0.1667, 0.1667, 0.4635], ["N", 0.3333, 0.5, 0.4635], ["N", 0.5, 0.8333, 0.4635], ["N", 0.5, 0.3333, 0.4635], ["N", 0.6667, 0.6667, 0.4635], ["N", 0.8333, 1.0, 0.4635], ["N", 0.6667, 0.1667, 0.4635], ["N", 0.8333, 0.5, 0.4635], ["N", 0.0, 0.8333, 0.4635], ["N", 1.0, 0.3333, 0.4635], ["Ga", 0.1667, 0.6667, 0.4227], ["Ga", 0.3333, 1.0, 0.4227], ["Ga", 0.1667, 0.1667, 0.4227], ["Ga", 0.3333, 0.5, 0.4227], ["Ga", 0.5, 0.8333, 0.4227], ["Ga", 0.5, 0.3333, 0.4227], ["Ga", 0.6667, 0.6667, 0.4227], ["Ga", 0.8333, 1.0, 0.4227], ["Ga", 0.6667, 0.1667, 0.4227], ["Ga", 0.8333, 0.5, 0.4227], ["Ga", 0.0, 0.8333, 0.4227], ["Ga", 1.0, 0.3333, 0.4227], ["N", 0.0, 0.5, 0.4093], ["N", 0.1667, 0.8333, 0.4093], ["N", 0.0, 0.0, 0.4093], ["N", 0.1667, 0.3333, 0.4093], ["N", 0.3333, 0.6667, 0.4093], ["N", 0.3333, 0.1667, 0.4093], ["N", 0.5, 0.5, 0.4093], ["N", 0.6667, 0.8333, 0.4093], ["N", 0.5, 0.0, 0.4093], ["N", 0.6667, 0.3333, 0.4093], ["N", 0.8333, 0.6667, 0.4093], ["N", 0.8333, 0.1667, 0.4093], ["Ga", 0.0, 0.5, 0.3685], ["Ga", 0.1667, 0.8333, 0.3685], ["Ga", 0.0, 0.0, 0.3685], ["Ga", 0.1667, 0.3333, 0.3685], ["Ga", 0.3333, 0.6667, 0.3685], ["Ga", 0.3333, 0.1667, 0.3685], ["Ga", 0.5, 0.5, 0.3685], ["Ga", 0.6667, 0.8333, 0.3685], ["Ga", 0.5, 0.0, 0.3685], ["Ga", 0.6667, 0.3333, 0.3685], ["Ga", 0.8333, 0.6667, 0.3685], ["Ga", 0.8333, 0.1667, 0.3685], ["N", 0.1667, 0.6667, 0.3551], ["N", 0.3333, 1.0, 0.3551], ["N", 0.1667, 0.1667, 0.3551], ["N", 0.3333, 0.5, 0.3551], ["N", 0.5, 0.8333, 0.3551], ["N", 0.5, 0.3333, 0.3551], ["N", 0.6667, 0.6667, 0.3551], ["N", 0.8333, 1.0, 0.3551], ["N", 0.6667, 0.1667, 0.3551], ["N", 0.8333, 0.5, 0.3551], ["N", 0.0, 0.8333, 0.3551], ["N", 1.0, 0.3333, 0.3551], ["H", 0.3333, 1.0, 0.3339], ["H", 0.1667, 0.1667, 0.3339], ["H", 0.3333, 0.5, 0.3339], ["H", 0.5, 0.8333, 0.3339], ["H", 0.6667, 0.6667, 0.3339], ["H", 0.6667, 0.1667, 0.3339], ["H", 0.8333, 0.5, 0.3339], ["H", 0.0, 0.8333, 0.3339], ["H", 1.0, 0.3333, 0.3339], ["Ga", 0.0039, 0.5022, 0.0013], ["Ga", 0.1681, 0.8312, 0.0002], ["Ga", 0.9984, 0.9973, 0.9982], ["Ga", 0.165, 0.3305, 0.0003], ["Ga", 0.3305, 0.6662, 0.9955], ["Ga", 0.3335, 0.1605, 0.0029], ["Ga", 0.4983, 0.4968, 0.9988], ["Ga", 0.6644, 0.8237, 0.9973], ["Ga", 0.5023, 0.9964, 0.0021], ["Ga", 0.6714, 0.3334, 0.0022], ["Ga", 0.8351, 0.6638, 0.0004], ["Ga", 0.8287, 0.1609, 0.0008], ["N", 0.1703, 0.6672, 0.014], ["N", 0.3345, 0.996, 0.0146], ["N", 0.1663, 0.1642, 0.0136], ["N", 0.333, 0.4992, 0.0115], ["N", 0.4999, 0.8268, 0.0121], ["N", 0.5013, 0.3326, 0.013], ["N", 0.6655, 0.6592, 0.0129], ["N", 0.8291, 0.9933, 0.0126], ["N", 0.6674, 0.1649, 0.0148], ["N", 0.8365, 0.5005, 0.0146], ["N", 0.0006, 0.8327, 0.0125], ["N", 0.9985, 0.3299, 0.0128], ["Ga", 0.1683, 0.6673, 0.054], ["Ga", 0.3333, 0.9989, 0.0548], ["Ga", 0.1656, 0.166, 0.0541], ["Ga", 0.3335, 0.501, 0.0531], ["Ga", 0.4998, 0.8311, 0.0531], ["Ga", 0.5005, 0.3343, 0.0542], ["Ga", 0.6664, 0.6659, 0.0537], ["Ga", 0.8322, 0.9982, 0.0534], ["Ga", 0.667, 0.1662, 0.0549], ["Ga", 0.8343, 0.5009, 0.0547], ["Ga", 0.0003, 0.8337, 0.0536], ["Ga", 0.9997, 0.3329, 0.054], ["N", 0.0, 0.5, 0.0675], ["N", 0.1667, 0.8333, 0.0675], ["N", 0.0, 0.0, 0.0675], ["N", 0.1667, 0.3333, 0.0675], ["N", 0.3333, 0.6667, 0.0675], ["N", 0.3333, 0.1667, 0.0675], ["N", 0.5, 0.5, 0.0675], ["N", 0.6667, 0.8333, 0.0675], ["N", 0.5, 0.0, 0.0675], ["N", 0.6667, 0.3333, 0.0675], ["N", 0.8333, 0.6667, 0.0675], ["N", 0.8333, 0.1667, 0.0675], ["Ga", 0.0, 0.5, 0.1083], ["Ga", 0.1667, 0.8333, 0.1083], ["Ga", 0.0, 0.0, 0.1083], ["Ga", 0.1667, 0.3333, 0.1083], ["Ga", 0.3333, 0.6667, 0.1083], ["Ga", 0.3333, 0.1667, 0.1083], ["Ga", 0.5, 0.5, 0.1083], ["Ga", 0.6667, 0.8333, 0.1083], ["Ga", 0.5, 0.0, 0.1083], ["Ga", 0.6667, 0.3333, 0.1083], ["Ga", 0.8333, 0.6667, 0.1083], ["Ga", 0.8333, 0.1667, 0.1083], ["N", 0.1667, 0.6667, 0.1217], ["N", 0.3333, 1.0, 0.1217], ["N", 0.1667, 0.1667, 0.1217], ["N", 0.3333, 0.5, 0.1217], ["N", 0.5, 0.8333, 0.1217], ["N", 0.5, 0.3333, 0.1217], ["N", 0.6667, 0.6667, 0.1217], ["N", 0.8333, 1.0, 0.1217], ["N", 0.6667, 0.1667, 0.1217], ["N", 0.8333, 0.5, 0.1217], ["N", 0.0, 0.8333, 0.1217], ["N", 1.0, 0.3333, 0.1217], ["Ga", 0.1667, 0.6667, 0.1625], ["Ga", 0.3333, 1.0, 0.1625], ["Ga", 0.1667, 0.1667, 0.1625], ["Ga", 0.3333, 0.5, 0.1625], ["Ga", 0.5, 0.8333, 0.1625], ["Ga", 0.5, 0.3333, 0.1625], ["Ga", 0.6667, 0.6667, 0.1625], ["Ga", 0.8333, 1.0, 0.1625], ["Ga", 0.6667, 0.1667, 0.1625], ["Ga", 0.8333, 0.5, 0.1625], ["Ga", 0.0, 0.8333, 0.1625], ["Ga", 1.0, 0.3333, 0.1625], ["N", 0.0, 0.5, 0.1758], ["N", 0.1667, 0.8333, 0.1758], ["N", 0.0, 0.0, 0.1758], ["N", 0.1667, 0.3333, 0.1758], ["N", 0.3333, 0.6667, 0.1758], ["N", 0.3333, 0.1667, 0.1758], ["N", 0.5, 0.5, 0.1758], ["N", 0.6667, 0.8333, 0.1758], ["N", 0.5, 0.0, 0.1758], ["N", 0.6667, 0.3333, 0.1758], ["N", 0.8333, 0.6667, 0.1758], ["N", 0.8333, 0.1667, 0.1758], ["Ga", 0.0, 0.5, 0.2167], ["Ga", 0.1667, 0.8333, 0.2167], ["Ga", 0.0, 0.0, 0.2167], ["Ga", 0.1667, 0.3333, 0.2167], ["Ga", 0.3333, 0.6667, 0.2167], ["Ga", 0.3333, 0.1667, 0.2167], ["Ga", 0.5, 0.5, 0.2167], ["Ga", 0.6667, 0.8333, 0.2167], ["Ga", 0.5, 0.0, 0.2167], ["Ga", 0.6667, 0.3333, 0.2167], ["Ga", 0.8333, 0.6667, 0.2167], ["Ga", 0.8333, 0.1667, 0.2167], ["N", 0.1667, 0.6667, 0.23], ["N", 0.3333, 1.0, 0.23], ["N", 0.1667, 0.1667, 0.23], ["N", 0.3333, 0.5, 0.23], ["N", 0.5, 0.8333, 0.23], ["N", 0.5, 0.3333, 0.23], ["N", 0.6667, 0.6667, 0.23], ["N", 0.8333, 1.0, 0.23], ["N", 0.6667, 0.1667, 0.23], ["N", 0.8333, 0.5, 0.23], ["N", 0.0, 0.8333, 0.23], ["N", 1.0, 0.3333, 0.23], ["H", 0.3333, 1.0, 0.2513], ["H", 0.1667, 0.1667, 0.2513], ["H", 0.3333, 0.5, 0.2513], ["H", 0.5, 0.8333, 0.2513], ["H", 0.6667, 0.6667, 0.2513], ["H", 0.6667, 0.1667, 0.2513], ["H", 0.8333, 0.5, 0.2513], ["H", 0.0, 0.8333, 0.2513], ["H", 1.0, 0.3333, 0.2513], ["O", 0.7977, 0.4567, 0.8699], ["Sn", 0.6532, 0.3449, 0.7352], ["O", 0.4918, 0.3191, 0.665], ["O", 0.3066, 0.0428, 0.8715], ["O", 0.4822, 0.4724, 0.9574], ["O", 0.8718, 0.5612, 0.6783], ["O", 0.1147, 0.1341, 0.7677], ["Ga", 0.7911, 0.1598, 0.6887], ["O", 0.2025, 0.0256, 0.8253], ["O", 0.3635, 0.6452, 0.7269], ["Sn", 0.6772, 0.6484, 0.9375], ["Ga", 0.8897, 0.2583, 0.8881], ["Ga", 0.1188, 0.3545, 0.8416], ["O", 0.5663, 0.9098, 0.7588], ["O", 0.4615, 0.2762, 0.8192], ["O", 0.3401, 0.1665, 0.6231], ["Ga", 0.2651, 0.575, 0.7944], ["O", 0.3089, 0.6595, 0.958], ["O", 0.9835, 0.1845, 0.9089], ["O", 0.2317, 0.703, 0.7731], ["Sn", 0.2654, 0.1608, 0.7373], ["Ga", 0.3555, 0.3361, 0.6407], ["Ga", 0.1739, 0.9961, 0.6448], ["Ga", 0.8854, 0.7102, 0.6608], ["O", 0.6772, 0.3065, 0.6255], ["O", 0.319, 0.8958, 0.7242], ["O", 0.5132, 0.1552, 0.9211], ["Ga", 0.0123, 0.5299, 0.6903], ["O", 0.1998, 0.2531, 0.8592], ["Ga", 0.3564, 0.0054, 0.9452], ["O", 0.754, 0.7631, 0.6743], ["O", 0.0389, 0.2846, 0.7303], ["O", 0.1038, 0.0781, 0.7118], ["O", 0.6259, 0.8209, 0.6269], ["O", 0.8869, 0.2071, 0.6234], ["O", 0.4756, 0.0071, 0.8134], ["Ga", 0.167, 0.8884, 0.8519], ["Ga", 0.7424, 0.6583, 0.7425], ["Ga", 0.1248, 0.2571, 0.6974], ["O", 0.5151, 0.0223, 0.9641], ["Ga", 0.4569, 0.143, 0.7949], ["Ga", 0.718, 0.0735, 0.7439], ["Ga", 0.7975, 0.3097, 0.7905], ["O", 0.0202, 0.5357, 0.9637], ["O", 0.7721, 0.0126, 0.7131], ["O", 0.9757, 0.4499, 0.7866], ["Sn", 0.8592, 0.4945, 0.9398], ["Ga", 0.3097, 0.8699, 0.6873], ["O", 0.6459, 0.7764, 0.9604], ["Ga", 0.3642, 0.6233, 0.6874], ["Ga", 0.3473, 0.2104, 0.8516], ["O", 0.2041, 0.7546, 0.8395], ["Ga", 0.8097, 0.7082, 0.8056], ["O", 0.7195, 0.2705, 0.8249], ["O", 0.826, 0.6417, 0.9614], ["O", 0.8775, 0.8211, 0.73], ["O", 0.203, 0.2281, 0.6645], ["O", 0.3015, 0.0618, 0.7704], ["Ga", 0.4377, 0.0029, 0.8888], ["Ga", 0.9725, 0.1488, 0.9468], ["Ga", 0.852, 0.3474, 0.6389], ["O", 0.0173, 0.2163, 0.8148], ["O", 0.1611, 0.6965, 0.6738], ["O", 0.711, 0.336, 0.9648], ["O", 0.4872, 0.0072, 0.6223], ["O", 0.3205, 0.8777, 0.916], ["Ga", 0.6188, 0.8329, 0.789], ["O", 0.439, 0.8091, 0.6758], ["Ga", 0.6651, 0.1725, 0.9455], ["O", 0.3041, 0.3454, 0.7187], ["O", 0.7569, 0.7607, 0.9042], ["O", 0.9996, 0.5148, 0.6231], ["Ga", 0.1627, 0.6798, 0.6358], ["O", 0.9913, 0.0093, 0.9606], ["Ga", 0.5055, 0.1623, 0.648], ["O", 0.5178, 0.3532, 0.8697], ["O", 0.1804, 0.4676, 0.6899], ["Ga", 0.62, 0.661, 0.6453], ["Ga", 0.3828, 0.8182, 0.8303], ["Ga", 0.3755, 0.8, 0.7456], ["O", 0.0265, 0.4142, 0.8689], ["O", 0.8192, 0.1544, 0.9612], ["O", 0.7377, 0.6672, 0.8426], ["O", 0.2391, 0.1785, 0.9112], ["O", 0.9645, 0.9758, 0.8655], ["O", 0.1959, 0.8497, 0.9621], ["Ga", 0.4676, 0.4003, 0.6969], ["Ga", 0.9, 0.0405, 0.8325], ["O", 0.0287, 0.8872, 0.6708], ["Sn", 0.1023, 0.9751, 0.7899], ["O", 0.8189, 0.5359, 0.7484], ["O", 0.4736, 0.5528, 0.6747], ["O", 0.7122, 0.9618, 0.8177], ["O", 0.0667, 0.5583, 0.7277], ["Ga", 0.1896, 0.7016, 0.9402], ["O", 0.9027, 0.3444, 0.6752], ["O", 0.7207, 0.2173, 0.7216], ["O", 0.1536, 0.3047, 0.9607], ["O", 0.6905, 0.48, 0.9193], ["O", 0.4564, 0.2278, 0.7212], ["O", 0.999, 0.7665, 0.7824], ["O", 0.636, 0.0925, 0.6653], ["O", 0.4946, 0.5027, 0.6228], ["O", 0.8292, 0.1255, 0.86], ["O", 0.2452, 0.5202, 0.8295], ["Ga", 0.9921, 0.5713, 0.8749], ["O", 0.0388, 0.0292, 0.6235], ["O", 0.6072, 0.4985, 0.7239], ["O", 0.8348, 0.1732, 0.7731], ["O", 0.4432, 0.7316, 0.8046], ["O", 0.0325, 0.6044, 0.9134], ["O", 0.9434, 0.1237, 0.6749], ["O", 0.689, 0.7156, 0.7772], ["O", 0.0032, 0.7479, 0.8682], ["Ga", 0.0352, 0.2526, 0.7716], ["Sn", 0.0184, 0.6143, 0.7639], ["Ga", 0.8478, 0.7753, 0.8723], ["O", 0.7912, 0.6711, 0.6263], ["Ga", 0.0412, 0.1863, 0.6396], ["Ga", 0.0904, 0.1296, 0.8875], ["Sn", 0.3146, 0.2948, 0.9435], ["O", 0.1927, 0.3376, 0.6208], ["O", 0.331, 0.0163, 0.6659], ["Ga", 0.6333, 0.3202, 0.8952], ["Sn", 0.6649, 0.4318, 0.838], ["O", 0.4898, 0.9009, 0.862], ["O", 0.1456, 0.8319, 0.6228], ["O", 0.7624, 0.5201, 0.8032], ["Sn", 0.6448, 0.076, 0.8412], ["O", 0.3189, 0.6862, 0.6232], ["O", 0.796, 0.3012, 0.9156], ["O", 0.604, 0.1586, 0.8746], ["O", 0.3371, 0.1512, 0.9639], ["Ga", 0.5479, 0.916, 0.6459], ["O", 0.2065, 0.4311, 0.7696], ["Ga", 0.1856, 0.4748, 0.7318], ["O", 0.9182, 0.9102, 0.8093], ["O", 0.6201, 0.2492, 0.7724], ["Sn", 0.9043, 0.9372, 0.697]]}, "definitions": "The barrier for holes is the channel's valence edge less the insulator's, and that for electrons is the insulator's conduction edge less the channel's. By our own rule, the glass's valence edge passes over one filled level for every 20 anions, which in oxides usually puts it 0.2 to 0.7 eV under the highest, and with nitrogen can put it further. Its conduction edge passes over up to as many empty levels that are spread over fewer than ten atoms.", "run_times": ["r²SCAN and HSE06 on the channel's crystal (4 atoms): 11 s on 16 vCPUs (Intel Xeon).", "melt, quench and vibrations of the glass with PET-MAD, 6 runs (117 atoms): 2,495 to 3,438 s each on 4 vCPUs (AMD EPYC).", "r²SCAN relaxation of the glass in the DFT code, 6 runs (117 atoms): 201 to 480 s each on 16 vCPUs (AMD EPYC, Intel Xeon).", "levels of the glass in the DFT code, once with HSE06 and twice with dielectric-dependent PBE0, 6 runs (117 atoms): 393 to 730 s each on 16 vCPUs (AMD EPYC, Intel Xeon).", "melt and quench of the insulator on the channel with PET-MAD, 10 runs (307 atoms): 1,195 to 2,405 s each on 16 vCPUs (AMD EPYC, Intel Xeon).", "r²SCAN relaxation of the stack in the DFT code, 10 runs (397 atoms): 407 to 782 s each on 16 vCPUs (AMD EPYC, Intel Xeon)."]}